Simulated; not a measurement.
{"formula": "UIrGa5", "space_group": "P4/mmm", "property": "electric field gradients and quadrupole couplings", "method": {"name": "r²SCAN", "program": "dft", "known_error": "These runs use the DFT code's usual PAW data, as the ground state did."}, "notes": ["The gradients are for atoms at rest. Vzz is the tensor's principal value of largest size. A coupling is the size of eQVzz/h, for the isotope's tabulated quadrupole moment Q (Stone, IAEA, INDC(NDS)-0833, 2021). A site's number counts its element's sites in the structure's order.", "Spin–orbit coupling is left out, which can move the gradients at and beside U and Ir. In our tests it moved some heavy elements' by next to nothing, and Bi's in Bi₂Se₃ by over half.", "The gradients are those of the magnetic state, whose order, uneven filling of the orbitals or slight distortion can give a site a gradient or an asymmetry that the structure's symmetry forbids. Where it makes a site's atoms differ, the largest is given. An NQR line leaves out the hyperfine field of that order, which would split it.", "The remaining notes are on the crystal's structure and ground state.", "A partly filled 5f shell has several states in r²SCAN, and a calculation can end in one that is up to 0.1 eV per atom above the lowest, with another gap and another ranking of the magnetic orders. In our tests, r²SCAN's volumes for metals with moments on uranium ran from 4% too small to 7% too large.", "DFT can miss strong correlation in the 5f bands of uranium, so the real states at the Fermi level may be quite different.", "r²SCAN can give a metal moments that are too large, or that the real one lacks, and can choose the wrong order."], "caution": "Some of these results are doubtful; see the notes after them.", "values": {"sites": {"U": {"Vzz_1e21_V_per_m2": null}, "Ir": {"Vzz_1e21_V_per_m2": -4.54, "asymmetry": 0.0, "Vzz_axis": "along c", "isotope": "191Ir", "quadrupole_coupling_size_MHz": 89.6, "highest_NQR_line_MHz": 44.8}, "Ga1": {"Vzz_1e21_V_per_m2": 6.93, "asymmetry": 0.0, "isotope": "69Ga", "quadrupole_coupling_size_MHz": 28.7, "highest_NQR_line_MHz": 14.3}, "Ga2": {"Vzz_1e21_V_per_m2": 15.7, "asymmetry": 0.35, "isotope": "69Ga", "quadrupole_coupling_size_MHz": 64.7, "highest_NQR_line_MHz": 33.0}}}, "structure": {"cell": {"a": 4.323, "c": 6.767}, "sites": [["U", "1a", 0, 0, 0], ["Ir", "1b", 0, 0, 0.5], ["Ga", "1c", 0.5, 0.5, 0], ["Ga", "4i", 0, 0.5, 0.3015]], "relaxed_in": "r²SCAN", "starting_structure": "a measured one from the Crystallography Open Database"}, "ground_state": {"method": "r²SCAN", "program": "dft", "energy_above_hull_meV_per_atom": 0, "magnetic_order": "antiferromagnetic"}, "notes_on_the_results": {"notes": ["In 10²¹ V/m², Vzz comes out as −8.53 (asymmetry 0.00) at U. That isn't given as a value, since the f shell may be partly filled, and this calculation can't be relied on for which of its orbitals are filled.", "By Löwdin's projections in the DFT code, Ir's d orbitals hold 8.05 electrons, and dxy + dx²−y² − (dxz + dyz)/2 − dz² is +0.02, with z along the axis of Vzz. These counts move charge from anions to cations, so they compare only between sites with like neighbours, and to about 0.03 electron. A positive imbalance makes Vzz more positive, but uneven p orbitals, which aren't counted, often outweigh it.", "The gradient at Ir is less sure than the known error says.", "At Ga1 and Ga2, a coarser mesh of k-points may change the gradient by up to a quarter, or by 0.04 × 10²¹ V/m² where it is small.", "The remaining notes are on the crystal's structure and ground state.", "The ground state's moments on uranium are the spins alone, without the orbital moments that spin–orbit coupling brings. The real moments on uranium, and their order, may be quite different, and in many such metals they vanish."]}, "run_times": {"this_property": ["r²SCAN single point with electric field gradients (14 atoms, 864 k-points, spin-polarised): 1.9 min on 16 vCPUs (Intel Xeon).", "r²SCAN single point with electric field gradients on a coarser k-mesh as a check (14 atoms, 392 k-points, spin-polarised): 3.2 min on 4 vCPUs (Intel Xeon).", "r²SCAN single point (14 atoms, 392 k-points, spin-polarised): 45 s on 16 vCPUs (AMD EPYC).", "Together these used 55 vCPU-minutes."]}}